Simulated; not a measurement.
{"formula": "V3CoNi4", "space_group": "I4/mmm", "property": "electric field gradients and quadrupole couplings", "method": {"name": "r²SCAN", "program": "our DFT code", "known_error": "In our tests on 74 crystals, none a known magnet or with a U, 83 quadrupole couplings lay typically 10% from the measured ones, but small ones can be far off, and in four salts with nearly degenerate d orbitals Fe's Mössbauer splittings were mostly 1.6 to 3 times too large."}, "notes": ["The gradients are for atoms at rest. Vzz is the tensor's principal value of largest size. A coupling is the size of eQVzz/h, for the isotope's tabulated quadrupole moment Q (Stone, IAEA, INDC(NDS)-0833, 2021). A site's number counts its element's sites in the structure's order.", "The gradient at Ni is less sure than the known error says. In our repeats of gradients over 0.3 × 10²¹ V/m² that passed our other checks, our DFT code's and VASP's sizes differed by over a quarter at 17 of 48 sites of Ni and 12 of 44 of Ir, against 4% of all others.", "The gradients are those of the magnetic state, whose order, uneven filling of the orbitals or slight distortion can give a site a gradient or an asymmetry that the structure's symmetry forbids. Where it makes a site's atoms differ, the largest is given. An NQR line leaves out the hyperfine field of that order, which would split it.", "The remaining notes are on the crystal's structure and ground state.", "r²SCAN puts the magnetic metals Cr, Fe and Co too low in energy beside many of their compounds, so one that has been made can seem unstable, most of all where that element is among its competing phases.", "r²SCAN can give a metal moments that are too large, or that the real one lacks, and can choose the wrong order."], "caution": "Some of these results are doubtful; see the notes after them.", "values": {"sites": {"V1": {"Vzz_1e21_V_per_m2": 0.97, "asymmetry": 0.0, "Vzz_axis": "along c", "isotope": "51V", "quadrupole_coupling_size_MHz": 1.22, "highest_NQR_line_MHz": 0.261}, "V2": {"Vzz_1e21_V_per_m2": -0.33, "asymmetry": 0.0, "Vzz_axis": "along c", "isotope": "51V", "quadrupole_coupling_size_MHz": 0.41, "highest_NQR_line_MHz": 0.088}, "Co": {"Vzz_1e21_V_per_m2": -4.54, "asymmetry": 0.0, "isotope": "59Co", "quadrupole_coupling_size_MHz": 46.1, "highest_NQR_line_MHz": 9.87}, "Ni": {"Vzz_1e21_V_per_m2": -1.69, "asymmetry": 0.73, "isotope": "61Ni", "quadrupole_coupling_size_MHz": 6.62, "highest_NQR_line_MHz": 3.59}}}, "structure": {"cell": {"a": 3.496, "c": 14.782}, "sites": [["V", "2a", 0, 0, 0], ["V", "4e", 0, 0, 0.2529], ["Co", "2b", 0, 0, 0.5], ["Ni", "8g", 0, 0.5, 0.1212]], "relaxed_in": "r²SCAN", "starting_structure": "a calculated one from the Alexandria database"}, "ground_state": {"method": "r²SCAN", "program": "our DFT code", "energy_above_hull_meV_per_atom": 52, "magnetic_order": "ferrimagnetic"}, "notes_on_the_results": {"notes": ["At V2, a coarser mesh of k-points changes the gradient by 7%.", "By Löwdin's projections, V1's d orbitals hold 4.01 electrons, and dxy + dx²−y² − (dxz + dyz)/2 − dz² is +0.03, with z along the axis of Vzz; V2's d orbitals hold 4.05 electrons, and dxy + dx²−y² − (dxz + dyz)/2 − dz² is +0.26, with z along the axis of Vzz. These counts move charge from anions to cations, so they compare only between sites with like neighbours, and to about 0.03 electron. A positive imbalance makes Vzz more positive, but uneven p orbitals, which aren't counted, often outweigh it.", "At Co and Ni, a coarser mesh of k-points may change the gradient by up to a quarter, or by 0.04 × 10²¹ V/m² where it is small."]}, "run_times": {"this_property": ["Our DFT code, r²SCAN single point with electric field gradients, 2 runs (8 atoms, spin-polarised): 40 s (1,944 k-points) and 79 s (4,608 k-points) on 16 vCPUs (AMD EPYC).", "Our DFT code, r²SCAN single point (8 atoms, 1,125 k-points, spin-polarised): 83 s on 4 vCPUs (AMD EPYC).", "Together these used 37 vCPU-minutes."]}}